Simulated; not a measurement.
{"formula": "BaSr", "space_group": "Cmmm", "property": "optical response and colour of a metal", "method": {"name": "r²SCAN", "program": "dft", "known_error": "In our tests on 21 metals, its reflectance near 633 nm missed the measured one by 4 percentage points in the median, but by 19 to 28 in copper, TiN and AuAl₂, and in an earlier test by 38 in VN."}, "notes": ["The spectrum is that of independent particles, without local fields or spin–orbit coupling. The free electrons' damping isn't calculated, but taken as 0.1 eV. The transitions between bands are smeared by 0.1 eV, and their lifetimes, which would smooth peaks and dips, are left out.", "A reflectance is a flat surface's at normal incidence, and the colour is that of its mirror reflection in daylight. They and ε are means over polarisations. The film is free-standing and has that mean ε, and the sunlight is AM1.5G. The sphere is far smaller than the wavelength, and a value for a range is a mean over photon energy.", "These are the figures of the magnetic order that is given, and can change much with that order. The plasma energy and colour can be far off if the moments are false.", "The lowest plasmon is taken as the first energy at which ε₁ rises through zero with an ε₂ under 2, or under 5 if that zero is sharp. The strongest peak of energy loss can lie far higher."], "caution": "The crystal's structure or ground state is in some doubt; see the notes after the results.", "structure": {"cell": {"a": 5.071, "b": 6.866, "c": 7.091}, "sites": [["Ba", "2a", 0, 0, 0], ["Sr", "2c", 0.5, 0, 0.5]], "relaxed_in": "r²SCAN", "starting_structure": "a calculated one from the Materials Project"}, "values": {"unscreened_plasma_energy_of_free_electrons_eV": 2.17, "least_unscreened_plasma_energy_over_polarisations_eV": 1.99, "polarisation_of_plasmon_and_onset": "along a", "lowest_plasmon_eV": 7.16, "interband_onset_eV": null, "reflectance_percent": {"450 nm": 49, "550 nm": 55, "633 nm": 57, "650 nm": 57}, "permittivity_at_633_nm": {"ε1": -5.2, "ε2": 7.1}, "interband_ε2": {"0.5 eV": 45, "0.75 eV": 28, "1 eV": 20, "1.25 eV": 15, "1.5 eV": 12, "2 eV": 6.8, "3 eV": 2.5, "5 eV": 1.4}, "plasmonic_quality_−ε1/ε2_at_633_nm": 0.72, "colour_CIELAB": {"L*": 79, "a*": -2, "b*": 6, "C*": 6}, "sunlight_absorbed_by_an_opaque_piece_percent": 43, "daylight_through_a_10_nm_film_percent": 55, "width_of_hyperbolic_range_eV": 0.0, "absorption_of_a_small_sphere_in_water_um2_per_um3": {"400 to 700 nm": 60, "700 to 1350 nm": 10}, "mean_interband_ε2_from_800_to_2500_nm": 22}, "ground_state": {"method": "r²SCAN", "program": "dft", "energy_above_hull_meV_per_atom": 2, "magnetic_order": "ferromagnetic"}, "notes_on_the_results": {"notes": ["The free electrons' plasma energy is 2.17 eV (2.4 along a, 2.1 along b and 2.0 along c). The plasmon is given for light polarised along a, where the crystal conducts best. That polarisation's ε₁ first rises through zero at 3.48 eV, but with an ε₂ of 2.3 that is too damped to count as a plasmon. With such a loss a zero counts only if its width is under a fifth of its energy, and this one's width is 1.17 eV. The lowest zero that is sharp, or has little loss, is the plasmon at 7.16 eV. By axis, the lowest plasmons are: 7.16 eV (a zero at 3.48 eV is too damped) along a, 3.89 eV along b and 6.22 eV (a zero at 3.82 eV is too damped) along c.", "Up to 8 eV, the mean ε₂ of the transitions between bands has a local peak of 2.9 at 4.2 eV. For light polarised along a, the ε₂ of the transitions between bands is already over 1 at 0.3 eV, the lowest energy that is looked at, so no onset is given. A clear window, in which it stays under 1 just above the plasmon, is looked for only where the plasmon lies under 5 eV.", "At 633 nm, by axis, ε is −6.3 + 6.9i along a, −5.5 + 7.4i along b and −3.6 + 7.1i along c. Depending on the polarisation, it reflects 62% along a, 58% along b and 50% along c, a contrast of 11 points by the unrounded values.", "Between 0.5 and 5 eV, a small sphere of it in water absorbs with its most prominent peak at 4.56 eV, where its cross-section for each volume is 104 μm² per μm³ and ε is −1.5 + 1.6i for the polarisation that absorbs most. The sphere's plasmon needs ε₁ near −3.5 and a small ε₂.", "From 3.82 eV to 4.27 eV, ε₁ is negative for one polarisation and positive for another, and that is the widest of several such stretches. But to count as hyperbolic it has to be larger in size than ε₂ in both, and no such range is 0.05 eV wide. Within that stretch it comes nearest at 4.12 eV, where ε is −1.4 + 3.2i along a, 0.33 + 2.5i along b and −0.06 + 2.7i along c.", "The remaining notes are on the crystal's structure and ground state.", "DFT often gives a metal weak moments that the real one lacks, so this one's may not be real."]}, "run_times": {"this_property": ["r²SCAN single point with independent-particle optics (2 atoms, 1,690 k-points, 845-point k-mesh for the optics, 53 bands, k·p interpolation between the k-points, spin-polarised): 2.0 min on 4 vCPUs (AMD EPYC)."]}}